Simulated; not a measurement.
{"formula": "Fe2(OH)3Cl", "space_group": "C2/m", "property": "lattice thermal conductivity", "of": {"temperature_K": 300}, "method": {"name": "harmonic phonons by finite displacements in r²SCAN+U", "program": "Our DFT code for the forces and phonopy 4.13 for the interpolation, with our own scripts for the force constants and sums", "known_error": "In our tests of r²SCAN, 11 of 136 crystals with a measured structure had an imaginary mode, and in 7 crystals whose lowest mode was at 20i to 73i cm⁻¹, VASP's lay within 9 cm⁻¹ of it."}, "notes": ["The remaining notes are on the crystal's structure and ground state.", "In our tests on oxides, the gap in r²SCAN with a U missed measured ones by 0.5 eV on average, and was about as often too wide as too narrow.", "r²SCAN+U can choose the wrong magnetic order, or give one to a crystal that really has none.", "With a U, an order of the d orbitals can distort a crystal far more than it really does."], "caution": "Some of these results are doubtful; see the notes after them.", "values": {"conductivity_W_per_m_K": null}, "structure": {"cell": {"a": 10.452, "b": 7.084, "c": 6.349, "beta": 119.04}, "sites": [["Fe", "2a", 0, 0, 0], ["Fe", "2c", 0, 0, 0.5], ["Fe", "4e", 0.25, 0.25, 0], ["O", "4i", 0.2275, 0, 0.1694], ["O", "8j", 0.0328, 0.1988, 0.7652], ["H", "4i", 0.2683, 0, 0.3423], ["H", "8j", 0.0342, 0.3035, 0.2747], ["Cl", "4i", 0.2888, 0, 0.7265]], "relaxed_in": "r²SCAN+U (U = 2.5 eV on Fe)", "starting_structure": "a calculated one from the Materials Cloud three-dimensional crystals database, as copied in the data set Massive Atomic Diversity"}, "ground_state": {"method": "r²SCAN+U", "program": "our DFT code", "energy_above_hull_meV_per_atom": 0, "magnetic_order": "ferrimagnetic"}, "notes_on_the_results": {"notes": ["No conductivity was calculated, since the Boltzmann equation needs every phonon to be real.", "There are imaginary modes at 3 of the 6 wavevectors that were calculated. The lowest calculated mode is 85i cm⁻¹ at Γ. It has 91% of its kinetic energy on O. H moves furthest. So the crystal would distort at 0 K, unless zero-point motion prevents it. Heat can make such a structure stable, which harmonic phonons can't show.", "Its d or f orbitals are ordered, and how its modes split depends on which of their states the search found.", "The remaining notes are on the crystal's structure and ground state.", "The crystal's relaxation began in space group R-3m with 18 atoms in the primitive cell, and didn't keep that symmetry.", "Its opposed Fe moments are equal, as in an antiferromagnet, and it counts as ferrimagnetic only because no symmetry relates their sites."]}, "run_times": {"this_property": ["Our DFT code, r²SCAN+U single point, 146 runs (spin-polarised): from 10 s (18 atoms, 96 k-points) to 1.8 min (36 atoms, 48 k-points) on 16 vCPUs (AMD EPYC), summing to 2.5 h.", "Our DFT code, PBEsol+U single point, 4 runs (18 atoms, spin-polarised): from 7 s (24 k-points, light settings) to 13 s (48 k-points) on 4 vCPUs (AMD EPYC), summing to 38 s.", "Our DFT code, PBEsol+U single point (18 atoms, 192 k-points, spin-polarised): 16 s on 16 vCPUs (AMD EPYC).", "Our DFT code, PBEsol+U search for the lowest filling of the orbitals, 2 runs (18 atoms, 16 k-points, spin-polarised, light settings): 11 to 20 s each on 4 vCPUs (AMD EPYC).", "Our DFT code, PBEsol+U relaxation (18 atoms, 48 k-points, spin-polarised, 7 steps): 15 s on 16 vCPUs (AMD EPYC).", "Our DFT code, PBEsol+U single point with band energies, 2 runs (18 atoms, 192 k-points, spin-polarised): 12 s (bands at 25 k-points) and 17 s (bands at 97 k-points) on 16 vCPUs (AMD EPYC).", "Our DFT code, PBEsol+U DFPT permittivity and Born charges with their ground state (18 atoms, 80 k-points, further k-points of its own for the field's response, spin-polarised): 1.8 min on 16 vCPUs (AMD EPYC).", "phonopy, phonon spectrum and thermal properties from given force constants (18 atoms): 7 s on 4 vCPUs (AMD EPYC).", "phonopy, phonon density of states from given force constants (18 atoms): 4 s on 4 vCPUs (AMD EPYC).", "Together these used 41 vCPU-hours."]}}